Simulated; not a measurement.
{"formula": "La6Co3Ag", "space_group": "P2_1/m", "property": "Bader charges", "method": {"name": "r²SCAN, with Bader's analysis of the density", "program": "our DFT code", "known_error": "In our tests on over 100 crystals, our DFT code's and VASP's mean charges of an element differed by 0.01 e in the median, and by about 0.3 e at most, in perchlorates, where our DFT code's match a calculation with all the electrons."}, "notes": ["Sites are numbered by element in the order of the structure's list, and are given only where an element's atoms differ by 0.05 e or more.", "A Bader charge is not an oxidation state: in a salt it's usually smaller, and in an alloy it also counts how the atoms share the space.", "Our own script averages the atoms' charges, and gives any maximum of the density on a bond between two like atoms of a non-metal or metalloid to those atoms.", "Electrons between the atoms, as in an electride, count as an atom's unless the density has a maximum there.", "The remaining notes are on the crystal's structure and ground state.", "r²SCAN puts the magnetic metals Cr, Fe and Co too low in energy beside many of their compounds, so one that has been made can seem unstable, most of all where that element is among its competing phases."], "structure": {"cell": {"a": 12.019, "b": 4.02, "c": 12.519, "beta": 112.19}, "sites": [["La", "2e", 0.0434, 0.25, 0.3716], ["La", "2e", 0.2532, 0.25, 0.7992], ["La", "2e", 0.4214, 0.25, 0.5767], ["La", "2e", 0.4322, 0.25, 0.0999], ["La", "2e", 0.7392, 0.25, 0.7356], ["La", "2e", 0.914, 0.25, 0.0638], ["Co", "2e", 0.0001, 0.25, 0.7862], ["Co", "2e", 0.4086, 0.25, 0.3371], ["Co", "2e", 0.6686, 0.25, 0.0452], ["Ag", "2e", 0.7935, 0.25, 0.4253]], "relaxed_in": "r²SCAN", "starting_structure": "a calculated one from the Alexandria database"}, "values": {"mean_charges_e": {"La": 0.98, "Co": -1.54, "Ag": -1.25}, "charges_of_unlike_sites_e": {"La1": 1.09, "La2": 1.0, "La3": 1.06, "La4": 0.99, "La5": 0.91, "La6": 0.81, "Co1": -1.56, "Co2": -1.55, "Co3": -1.51}, "mean_basin_volumes_Å3": {"La": 28.0, "Co": 25.8, "Ag": 35.0}}, "ground_state": {"method": "r²SCAN", "program": "our DFT code", "energy_above_hull_meV_per_atom": 98, "magnetic_order": "none"}, "run_times": {"this_property": ["Our DFT code, r²SCAN single point with Bader charges (20 atoms, 168 k-points): 28 s on 16 vCPUs (AMD EPYC)."]}}